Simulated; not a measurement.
{"formula": "PbBi2S4", "space_group": "Pnma", "property": "the elastic constants, and the bulk, shear and Young's moduli", "method": {"name": "small strains, starting from the crystal as relaxed in RPBE", "program": "our DFT code", "run_in": "RPBE", "as_run": ["Our DFT code strained the relaxed crystal, in RPBE."], "by_quantity": ["bulk modulus: RPBE, Hill's mean"], "in_general": "The cell is strained slightly along each independent direction, its atoms are relaxed, and the elastic constants are read from the stresses, in the ground state's own method and magnetic order. The moduli are Hill's means for a dense polycrystal at 0 K. They say how a perfect crystal gives at first, and nothing of when it yields or breaks. Our DFT code, VASP or ABINIT gives the forces and stresses, and our own scripts fit the constants to them. Outside our DFT code they also relax the atoms, and they correct VASP's stress for its cutoff."}, "notes": ["Our DFT code strained the relaxed crystal, in RPBE."], "caution": "Some of these results are doubtful; see the notes after them.", "structure": {"cell": {"a": 12.932, "b": 4.104, "c": 15.217}, "sites": [["Pb", "4c", 0.2037, 0.25, 0.182], ["Bi", "4c", 0.0774, 0.25, 0.9028], ["Bi", "4c", 0.0515, 0.25, 0.3924], ["S", "4c", -0.0114, 0.25, 0.2114], ["S", "4c", 0.0861, 0.25, 0.5775], ["S", "4c", 0.2946, 0.25, 0.8182], ["S", "4c", 0.3803, 0.25, 0.532]], "relaxed_in": "RPBE", "starting_structure": "a measured one from the Crystallography Open Database"}, "values": {"bulk_modulus_in_GPa": 19, "shear_modulus_in_GPa": 11, "Young's_modulus_in_GPa": 28}, "notes_on_the_results": {"notes": ["Elastic constants in GPa (atoms relaxed under strains of about 1%, x along a and y in the plane of a and b): C₁₁ = 23.8, C₁₂ = 6.2, C₁₃ = −1.8, C₂₂ = 72.5, C₂₃ = 17.5, C₃₃ = 55.7, C₄₄ = 18.9, C₅₅ = 8.2, C₆₆ = 2.7.", "A polycrystal, by Hill's mean: bulk modulus 18.6 GPa, shear modulus 11.2 GPa, Young's modulus 27.9 GPa, Poisson's ratio 0.25. The crystal is so anisotropic that the mean is only a rough guide, since Reuss's and Voigt's bounds put the bulk modulus between 15.4 and 21.8 GPa and the shear modulus between 7.7 and 14.6 GPa."]}, "run_times": {"this_calculation": ["Our DFT code, RPBE relaxation in a fixed cell for the elastic constants, 7 runs (28 atoms, 24 k-points): from 22 s (5 steps) to 49 s (8 steps) on 16 vCPUs, summing to 3.9 min."]}}